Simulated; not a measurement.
{"property": "capture of carriers at a defect's level", "host": "β-Ga₂O₃", "formula": "Ga2O3", "space_group": "C2/m", "defect": "Fe on a site of Ga next to an interstitial Li", "symbol": "Fe_Ga–Li_i", "level": "(+1/0)", "lies_on": "site 2 of Ga's 2 kinds (6 O at a mean 2.00 Å in the crystal)", "series": ["Capture at the levels of Fe_Ga–Li_i in β-Ga₂O₃", "Capture at the (+1/0) level of Fe_Ga in β-Ga₂O₃, alone and with a neighbouring defect", "Capture at the (+1/0) level of Li_i in β-Ga₂O₃, alone and with a neighbouring defect"], "method": "Every value is calculated by DFT, and not measured, in our plane-wave PAW DFT code. Each is under its method's name: the screened hybrid HSE06; DD-r²SCAN, which is r²SCAN with a share of 1/ε∞ = 0.265 of unscreened exact exchange; the middle-range hybrid HISS; or plain r²SCAN, whose gap is too narrow. The cell has 170 sites, on r²SCAN's lattice, with one mean-value k-point and smooth cutoffs centred on 510 eV (HSE06 and HISS) and 540 eV (DD-r²SCAN and r²SCAN). Each charge's start came from a search of many sites, shapes and spins in r²SCAN and HSE06, on an earlier build. HSE06 relaxed those starts. To find two states that a downhill path joins, one charge's structure is then given the other charge and relaxed. Each method relaxed both states at those spins, and followed each along the line through the minima, with closed shells kept unpolarised. Lower electronic states were searched for at both minima's structures, and not at the other points. The points take a looser SCF tolerance than the default, which moved a test's energy by under 0.2 meV. Where the carrier leaves its orbital on the defect, the difference of the two curves is extended as a straight line. Levels have Kumagai and Oba's correction (Phys. Rev. B 89, 195205), and count from that method's own band edges. The ions beyond the cell are added, as a second vibration that a point charge displaces, to the relaxation energies, Huang–Rhys factors, light, barriers and cross-sections. Cross-sections follow Alkauskas, Yan and Van de Walle (Phys. Rev. B 90, 075202), on each method's anharmonic curves. All take HSE06's electron–phonon coupling with the bands within 26 meV of the edge, uncorrected for the cell's charge, and a point charge's Sommerfeld factor at HSE06's harmonic mean mass. That analysis is by our own code. There is no spin–orbit coupling, dispersion term, vibrational entropy or narrowing of the gap by vibrations.", "lab_check": {"result": "This kind missed most of the marks that were set before it was compared with measurements. Only its levels passed. The figures are HSE06's, mostly for Si, Ge and GaN, and no gate oxide or silicon nitride was checked.", "levels": "Passed in HSE06 and DD-r²SCAN, and missed in the other two. 55 of 57 were found, and missed by 0.13 eV on average (10% of the gap), and by up to 0.67. DD-r²SCAN's missed by 0.13, HISS's by 0.18 and r²SCAN's by 0.28. Differences within a host missed by 0.14 eV, which is 90% of their mean size, though those over 0.2 eV had the right sign in 93% of pairs. The only three in oxides (Ga₂O₃ and ZnO) were all about 0.4 eV too shallow (34 to 71% of their depth). HSE06's gaps of GaN and AlN are 8% too narrow, and the other hybrids' 5 to 16% too wide. Oxides' gaps may be further off.", "relaxation_energies": "Missed. 20 were too large by 0.17 eV on average (53% of the measured mean), as an offset and not a factor, and the other hybrids' were larger still. In GaN about 0.07 eV of that comes from how the measured ones are defined. Changes within a host were good to 28%, and those over 0.1 eV had the right sign in 96% of pairs. Ten phonon energies were 37% too low, largely as they leave out the ions beyond the cell.", "light": "Missed. All 16 energies were too low, by 0.45 eV on average (17%; DD-r²SCAN's missed by 12% and HISS's by 11%) and by up to 1.3 in ZnO, though changes over 0.2 eV within a host all had the right sign. Ten widths in GaN were within 11% on average, but their order was unreliable.", "cross_sections": "Missed badly. 30 of 44 got a value. The 16 that release under three times their relaxation energy were off by a median factor of 10, and by up to 10⁵. The other 14 were off by a median factor of about 6,000, and by up to 10¹⁰ or more, nearly all too low, as were all 7 at attractive centres.", "barriers": "Missed. The cross-sections' own had a value for only 11, which missed by 0.02 eV on average, or as much as their size. Of the 16 classical barriers on the curves, 8 were under 0.1 eV, and the rest were 0.12 to 2.3 eV. So a high barrier or a small cross-section here doesn't show that the real capture is slow."}, "known_error": "A random sample, of 69 levels of 25 defects, was repeated in HSE06 in a cell about twice as large, at one k-point. In gaps over 2 eV the levels moved by 0.3% of the gap on average, the relaxation energies by 1.5% of their mean and the barriers by 5% of theirs. In narrower gaps those were 1.3%, 7% and 27%, the last mostly in a few cases. Cross-sections typically moved under twofold, but at worst by over 10⁵ (in Ge). By the later, fuller set of those repeats, about one in nine distances between the minima, and one in seven Huang–Rhys factors, moved by 10% or more. Searching 26 crossings in all coordinates changed their barriers by about 20% of their mean, and lowered 5 by over 0.1 eV. In a small cell, VASP's HSE06 repeated 172 sums of the two relaxation energies to 0.3% of their mean in the wider gaps, and to 0.5% in the narrower. In one more it ended in another electronic state, and was 55% higher. A barrier that rests on an extended curve is rough. Searching 61 defects again, with three times the random moves, found a lower state at 7 of their 183 stable charges (4%).", "definitions": "Q is the mass-weighted distance along the straight line from the higher charge's minimum (x = 0) to the lower's (x = 1). A charge's relaxation energy is its energy at the other's structure above its own minimum. Its phonon energy is from the cell's curvature along Q about that minimum, and its Huang–Rhys factor counts the phonons in its relaxation. A barrier on the curves is the least classical energy at which the two states meet, with the carrier at its band's edge. Tunnelling or a crossing off the line can make a real activation energy far lower, and a repulsive centre's field adds to it. Marcus's is (released − λ)²/4λ, for the mean relaxation energy λ, where the two are within twofold. A capture is inverted if it releases more than the final charge's relaxation energy. Light's energies are vertical ones, between the level and that band's edge. They're given where they lie in the gap and both charges keep the carrier on the defect, and don't show that it glows. A width is at half height, for a Gaussian. It takes one vibration along the line for all those in the cell, and so is narrower than they would give wherever soft and stiff ones both take part. A cross-section is for direct capture by many phonons alone, into one final structure, and is the coefficient over √(3kT/m), with the density-of-states mass. It leaves out capture through excited or hydrogen-like states, other vibrations, Auger capture and light, so a real one can be far larger. The carrier is taken to be in its band, though many oxides trap holes by themselves. A host's atom between the sites, with an empty site beside it, has sometimes just swung aside by about 1 Å, with its bonds whole. A small v is a vacancy.", "notes_with_values_in_HSE06_unless_they_name_another_method": ["In this host HSE06 traps a hole with no defect, about 0.24 eV from its band's edge. So a defect binds one only by as much as its level is deeper than that.", "Some of these results are doubtful; see the notes after them."], "band_gap_eV": {"HSE06": 4.21, "DD-r²SCAN": 5.54, "HISS": 5.39, "r²SCAN": 3.02}, "level_above_valence_band_eV": {"HSE06": 3.03, "DD-r²SCAN": 3.81, "HISS": 3.33, "r²SCAN": 2.46}, "distance_between_the_minima_u½Å": {"HSE06": 1.46, "DD-r²SCAN": 1.52, "HISS": 1.53, "r²SCAN": 1.41}, "longest_move_of_an_atom_Å": {"HSE06": 0.13, "DD-r²SCAN": 0.15, "HISS": 0.15, "r²SCAN": 0.11}, "part_of_each_relaxation_energy_from_ions_beyond_the_cell_eV": 0.3, "states": [{"charge": 1, "net_spin_μB": 5, "structure_in_HSE06": "One Fe lies on a 6-fold site of Ga, with 6 O at 1.89 to 2.17 Å and 1 Li at 2.32 Å. One Li lies between the sites, with 4 O at 1.74 to 2.27 Å, 1 Fe at 2.32 Å and 3 Ga at 2.38 to 2.61 Å. Those two atoms are 2.32 Å apart.", "relaxation_energy_eV": {"HSE06": 0.99, "DD-r²SCAN": 1.07, "HISS": 1.1, "r²SCAN": 0.87}, "phonon_energy_meV": {"HSE06": 54, "DD-r²SCAN": 54, "HISS": 55, "r²SCAN": 51}, "Huang_Rhys_factor": {"HSE06": 17.0, "DD-r²SCAN": 18.0, "HISS": 18.0, "r²SCAN": 15.0}}, {"charge": 0, "net_spin_μB": 4, "structure_in_HSE06": "One Fe lies on a 6-fold site of Ga, with 6 O at 1.94 to 2.22 Å and 1 Li at 2.23 Å. One Li lies between the sites, with 4 O at 1.79 to 2.20 Å, 1 Fe at 2.23 Å and 1 Ga at 2.37 Å. Those two atoms are 2.23 Å apart.", "relaxation_is_a_rough_one_from_an_extended_curve_in": "r²SCAN", "relaxation_energy_eV": {"HSE06": 0.97, "DD-r²SCAN": 1.05, "HISS": 1.08, "r²SCAN": 0.75}, "phonon_energy_meV": {"HSE06": 51, "DD-r²SCAN": 51, "HISS": 52, "r²SCAN": 47}, "Huang_Rhys_factor": {"HSE06": 17.0, "DD-r²SCAN": 18.0, "HISS": 19.0, "r²SCAN": 13.0}}], "electron_capture": {"reaction": "Fe_Ga–Li_i(+1) + e⁻ → Fe_Ga–Li_i(0)", "centre": "attractive", "energy_released_eV": {"HSE06": 1.18, "DD-r²SCAN": 1.73, "HISS": 2.06, "r²SCAN": 0.56}, "barrier_rests_on_an_extended_curve_in": "r²SCAN", "barrier_on_the_curves_eV": {"HSE06": 0.01, "r²SCAN": 0.01}, "Marcus's_barrier_eV": {"HSE06": 0.01, "DD-r²SCAN": 0.11, "HISS": 0.22, "r²SCAN": 0.02}, "emitted_light_eV": {"HSE06": 0.21, "DD-r²SCAN": 0.68, "HISS": 0.98}, "its_width_at_0_K_eV": {"HISS": 0.6}, "absorbed_light_that_frees_the_carrier_eV": {"HSE06": 2.17, "DD-r²SCAN": 2.79, "HISS": 3.15, "r²SCAN": 1.43}, "doubts_on_the_cross_section": "An attractive centre often captures much faster through its hydrogen-like states.", "direct_multiphonon_cross_section_at_300_K_cm²": {"HSE06": 1.2e-15, "DD-r²SCAN": 1.4e-16, "HISS": 1.3e-17, "r²SCAN": 1e-15}, "its_range_among_the_hybrids_in_decades": 2.0, "in_HSE06": {"coupling_eV_per_u½Å": 0.0088, "coupling_taken_at": "Fe_Ga–Li_i(0)", "Sommerfeld_factor_at_300_K": 7.7, "coefficient_at_300_K_cm³_per_s": 2.7e-08, "cross_section_cm²": {"150 K": 2.4e-15, "450 K": 7.9e-16}, "its_activation_energy_near_300_K_eV": -0.03}}, "hole_capture": {"reaction": "Fe_Ga–Li_i(0) + h⁺ → Fe_Ga–Li_i(+1)", "centre": "neutral", "energy_released_eV": {"HSE06": 3.03, "DD-r²SCAN": 3.81, "HISS": 3.33, "r²SCAN": 2.46}, "Marcus's_barrier_eV": {"HSE06": 1.07, "DD-r²SCAN": 1.8, "HISS": 1.16, "r²SCAN": 0.84}, "emitted_light_eV": {"HSE06": 2.03, "DD-r²SCAN": 2.75, "HISS": 2.24, "r²SCAN": 1.59}, "its_width_at_0_K_eV": {"HSE06": 0.57, "DD-r²SCAN": 0.59, "HISS": 0.6, "r²SCAN": 0.54}, "absorbed_light_that_frees_the_carrier_eV": {"HSE06": 3.99, "DD-r²SCAN": 4.86, "HISS": 4.41}, "doubts_on_the_cross_section": "In HSE06 the capture releases over three times its relaxation energy, where one vibration gives far too little, and other routes usually take over.", "direct_multiphonon_cross_section_at_300_K_cm²": {"HSE06": "under 1e-24", "DD-r²SCAN": "under 1e-24", "HISS": "under 1e-24", "r²SCAN": 1.9e-22}, "in_HSE06": {"coupling_eV_per_u½Å": 0.0042, "coupling_taken_at": "Fe_Ga–Li_i(+1)", "Sommerfeld_factor_at_300_K": 1.0}}, "agreement_between_methods": {"the_level_lies": {"in the gap's upper half": "HSE06, DD-r²SCAN, HISS and r²SCAN"}, "the_lower_barrier_on_the_curves_is": {"the electron's": "HSE06, DD-r²SCAN, HISS and r²SCAN"}, "the_electron's_capture_is": {"inverted": "HSE06, DD-r²SCAN and HISS", "not inverted": "r²SCAN"}, "the_hole's_capture_is": {"inverted": "HSE06, DD-r²SCAN, HISS and r²SCAN"}, "range_of_λ_among_the_hybrids_as_percent_of_its_mean": 10}, "atoms_in_HSE06": {"orbital_that_takes_the_carrier": "By Löwdin's projections at x = 0.5 and one k-point, which can make like atoms differ, it has 92% on Fe1 (mostly d), and 0% on the half of the atoms that is furthest from the defect.", "bonds_and_near_distances_that_change_most_Å_from_+1_to_0": ["O3–Fe1 2.064 → 2.187", "O2–Fe1 2.067 → 2.187", "O5–Fe1 1.992 → 2.086", "Fe1–Li1 2.321 → 2.228", "O6–Fe1 1.993 → 2.085", "O7–Li1 2.266 → 2.201"], "columns": "atom | place at x = 0, in Å from the defect's middle | move to x = 1, in Å | moments at x = 0 and 1, in μB | Bader charges likewise", "nearest_atoms": ["Fe1 | -0.77 0.00 0.87 | -0.02 0.00 0.02 | 4.21 3.60 | 1.95 1.44", "Li1 | 0.77 0.00 -0.87 | -0.05 0.00 0.12 | 0.01 0.01 | 0.87 0.87", "O1 | 2.35 0.00 -1.60 | -0.05 0.00 0.01 | 0.00 0.00 | -1.40 -1.40", "O2 | -0.27 -1.47 -0.49 | 0.05 -0.10 -0.03 | 0.10 0.04 | -1.37 -1.39", "O3 | -0.27 1.47 -0.49 | 0.05 0.10 -0.03 | 0.10 0.04 | -1.37 -1.39", "O4 | -2.59 0.00 0.37 | -0.04 0.00 -0.05 | 0.15 0.08 | -1.31 -1.35", "O5 | -0.74 -1.53 2.14 | 0.03 -0.11 0.04 | 0.11 0.05 | -1.33 -1.35", "O6 | -0.75 1.54 2.14 | 0.03 0.10 0.04 | 0.11 0.05 | -1.33 -1.35", "O7 | 1.36 0.00 1.32 | 0.03 0.00 0.03 | 0.07 0.04 | -1.36 -1.38", "Ga1 | 2.89 0.01 0.21 | -0.01 0.00 0.01 | 0.01 0.01 | 1.95 1.95"]}, "curves_in_HSE06": {"columns": "x | Q in u½Å | the cell's energy in eV above its own minimum, of Fe_Ga–Li_i(+1) | of Fe_Ga–Li_i(0). Brackets mark a point that the curve leaves out, as one charge's electrons are changing their state there or before it, and a dash one that wasn't obtained.", "points": ["-1.79 | -2.61 | 2.612 | –", "-1.33 | -1.94 | 1.411 | –", "-0.89 | -1.29 | 0.610 | (2.163)", "-0.44 | -0.64 | 0.147 | 1.406", "0.00 | 0.00 | 0.000 | 0.672", "0.25 | 0.36 | 0.045 | 0.376", "0.50 | 0.73 | 0.179 | 0.166", "0.75 | 1.09 | 0.396 | 0.041", "1.00 | 1.46 | 0.695 | 0.000", "1.46 | 2.13 | 1.443 | 0.136", "1.97 | 2.87 | 2.545 | 0.594", "2.49 | 3.64 | 3.971 | 1.392", "3.06 | 4.46 | 5.773 | 2.590"]}, "host_crystal": {"primitive_cell_Å": ["0.0000 3.0398 0.0000", "-1.3888 0.0000 5.6410", "6.1283 -1.5199 0.0022"], "supercell_matrix": [[-2, -2, -1], [-4, 1, 0], [1, -1, -2]], "nearest_image_Å": 12.6, "means_over_directions_in_r²SCAN": {"optical_permittivity": 3.78, "static_permittivity": 11.0, "mean_longitudinal_optical_phonon_meV": 80}, "masses_of_one_band_and_valley_in_HSE06": {"electron": {"density_of_states": 0.27, "harmonic_mean": 0.27}, "hole": {"density_of_states": 3.7, "harmonic_mean": 3.6}}}, "notes_on_the_results": {"notes_with_values_in_HSE06_unless_they_name_another_method": ["This Fe_Ga–Li_i(+1) lies 0.05 eV above the lowest that was found at that charge. The level between the two charges' lowest states is at 3.08 eV from the valence band's edge.", "When the lowest Fe_Ga–Li_i(+1) was given an electron, it relaxed to a state 0.21 eV above the lowest Fe_Ga–Li_i(0)."]}, "run_times": ["HSE06 relaxation and search for lower electronic states in our DFT code, 4 runs (171 atoms): 33 to 62 s each on one H100.", "HSE06 in our DFT code: both charges' relaxations, the points of both curves, and the searches for lower electronic states (171 atoms): 319 s on one H100.", "HSE06 relaxation of the perfect supercell, and band edges in the primitive cell, in our DFT code (170 atoms): 19 s on one H200.", "HSE06 electron–phonon couplings with the band edges in our DFT code (171 atoms): 260 s on one H100.", "DD-r²SCAN in our DFT code: both charges' relaxations, the points of both curves, and the searches for lower electronic states (171 atoms): 423 s on one H100.", "DD-r²SCAN relaxation of the perfect supercell, and band edges in the primitive cell, in our DFT code (170 atoms): 17 s on one H200.", "HISS in our DFT code: both charges' relaxations, the points of both curves, and the searches for lower electronic states (171 atoms): 467 s on one H100.", "HISS relaxation of the perfect supercell, and band edges in the primitive cell, in our DFT code (170 atoms): 51 s on one H200.", "r²SCAN in our DFT code: both charges' relaxations, the points of both curves, and the searches for lower electronic states (171 atoms): 1,930 s on 32 vCPUs (AMD EPYC 9755).", "r²SCAN relaxation of the perfect supercell, and band edges in the primitive cell, in our DFT code (170 atoms): 20 s on 32 vCPUs (AMD EPYC)."]}